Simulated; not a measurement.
{"film": "amorphous In–Ga–Zn oxide (In:Ga:Zn = 1:2:1)", "defect": "an oxygen vacancy", "method": "Plane-wave PAW DFT in VASP 6.6.1, with the potentials In_d, Ga_d_GW, Zn, O and H, at 450 eV, in a periodic amorphous cell of about 72 metal atoms, made self-consistent at the one k-point (¼, ¼, ¼). Each run begins with a rough one in PBEsol, which in a charged cell gives a BRMIX warning, as it starts from neutral atoms. Every run is a single point at a structure that r²SCAN relaxed in our DFT code, in a cell that a learned potential had quenched. A defect's structure is a minimum from a search about one site. It needn't be the lowest there, nor its charge the stable one. The cell has one defect for about 100 O, and a uniform background cancels any charge. Its O are matched to the perfect film's by the least movement, which also names any vacant site, and a distance from the defect is from the nearest of that site and its H. r²SCAN and LAK are meta-GGAs, and HSE06 is a screened hybrid. A quadrupole coupling, as NMR sees it, is C_Q = eQV_zz/h, where V_zz is the largest principal value in size of the electric field gradient at the nucleus, with the atoms at rest and no spin. η is that tensor's asymmetry, from 0 to 1, and near 1 the sign of C_Q means little. Q is 2.85783 for ²H, −25.58 for ¹⁷O, 772 for ¹¹⁵In, 107 for ⁷¹Ga and 122 for ⁶⁷Zn, in mb (Pyykkö, Mol. Phys. 116, 1328, 2018), the last good to 8%. The cores are frozen, so their polarisation is left out. The atoms described are any H, any hydroxyl's O, the nearest metal to any H on metal and, where electrons are trapped, the nearby metal or pair of metals whose spheres gain most s electrons in r²SCAN. Beside an H, those must also match the metals that hold the electrons in our DFT code. If that leaves no O or no metal, the most changed one is added, which is that within 4 Å whose 1s level the defect moves most, up or down. In, Ga and Zn count as bonded to O within 2.65, 2.35 and 2.5 Å, and to H within 2.45, 2.2 and 2.25, and H to O within 1.3.", "film's_making": "The film is modelled by 8 cubic, periodic and stoichiometric cells of 171 atoms, with no surface and no hydrogen of their own. A learned potential cooled each from a melt, at 10 K/ps from 1,900 to 700 K, at no pressure. r²SCAN relaxed the cells to zero pressure, though a cube keeps a shear stress of about 1 GPa, and aged them: it put a vacancy (neutral, and +2) or a proton at each O, or a hydride beside each metal atom, relaxed, undid that and relaxed again, and kept any form that was over 0.04 eV lower with no O–O or metal–metal bond. A wider search can still find lower ones. A sputtered or ALD film isn't made so, and its structure may differ.", "known_errors": "Against PySCF's r²SCAN with all electrons in 11 small molecules, the gradients at In, Ga and Zn were on average 10 to 12% too small with the usual potentials, and 2 to 4% with semicore ones, which free the next s and p shells. With either they were about 4% too small at O, and 3% too large at H. In four cells of amorphous InGaZnO₄, semicore potentials raised In's by 10%, Ga's by 9% and Zn's by 4%. No value here is corrected for that. In five defects' cells with the usual potentials, a cutoff of 600 eV or four k-points moved an element's in r²SCAN by under 1% on average. No larger cell was tried, and no second code has repeated a film.", "lab_check": "Against seven measured couplings of Zn, Ga and O in crystalline oxides and hydroxides, r²SCAN's median miss was 20%, which misses our bar of 15%, LAK's 20% and HSE06's 18%. r²SCAN's were 20 to 26% too small at three Ga, 43% at the one Zn, and up to 17% too large at three O. With semicore potentials, which we tried afterwards, its median miss was 18%. We found none at In or H, or in a film.", "series": "Quadrupole couplings: oxygen vacancies in amorphous In–Ga–Zn oxide (In:Ga:Zn = 1:2:1)", "cell": {"name": "cell 6, site 138", "atoms_with_no_defect": "In18 Ga36 Zn18 O99", "side_Å": 13.02, "film's_density_g/cm³": 5.66}, "charge": "+2", "metals_about_the_vacant_site_in_the_perfect_film": "InGa2", "atoms_within_4_Å_of_the_defect_or_described_below,_by_their_numbers_in_this_cell,_xyz_in_Å": "the vacant site: 0.00 0.00 0.00; Ga 26: -0.84 -1.76 -0.41; O 73: 0.35 -1.15 -1.64; In 16: 1.21 0.71 -1.91; O 129: -2.48 -0.93 0.08; O 126: -1.03 -0.58 2.42; O 137: 2.63 0.53 -0.43; O 151: 0.42 2.58 -1.57; Ga 51: 2.74 0.02 1.34; Ga 29: -2.11 0.94 1.99; O 136: -0.42 -3.01 0.87; O 93: -2.56 1.85 0.37; O 157: 2.26 -1.76 1.48; Ga 30: -3.07 0.51 -0.88; Zn 56: -1.37 2.71 -1.17; O 113: -2.05 1.09 -2.29; O 163: 1.95 1.03 2.58; Zn 58: 0.31 0.44 3.41; O 111: -1.58 -3.00 -1.64; O 100: -1.12 2.08 2.98", "nuclei": [{"nucleus": "¹⁷O of atom 73", "is": "the most changed O within 4 Å", "neighbours_(and_how_many_O_each_metal_has)": "Ga at 1.81 Å (4 O), In at 2.07 Å (4 O), In at 2.42 Å (6 O)", "from_the_defect_Å": 2.03, "in_the_perfect_film": "In at 2.07 Å (5 O), In at 2.09 Å (6 O), In at 2.12 Å (6 O)", "moved_from_there_Å": 1.01, "in_the_perfect_film_in_r²SCAN": {"C_Q_MHz": 4.87, "η": 0.71}, "C_Q_MHz": {"r²SCAN": 6.16, "LAK": 5.75, "HSE06": 6.38}, "η": {"r²SCAN": 0.38, "LAK": 0.37, "HSE06": 0.38}}, {"nucleus": "⁷¹Ga of atom 51", "is": "the most changed metal within 4 Å", "neighbours": "O at 1.79, 1.85, 1.85 and 2.00 Å; nearest metal Ga at 2.84 Å", "from_the_defect_Å": 3.05, "in_the_perfect_film": "O at 1.82, 1.85, 1.86 and 1.90 Å; nearest metal In at 3.07 Å", "moved_from_there_Å": 1.17, "in_the_perfect_film_in_r²SCAN": {"C_Q_MHz": 16.3, "η": 0.89}, "C_Q_MHz": {"r²SCAN": 32.5, "LAK": 32.5, "HSE06": 33.8}, "η": {"r²SCAN": 0.6, "LAK": 0.6, "HSE06": 0.63}}], "other_atoms_within_4_Å": {"columns": "the atom (and its neighbours), its distance from the defect in Å, C_Q in MHz in the perfect film in r²SCAN, the same here in r²SCAN, LAK and HSE06, and η here in r²SCAN", "rows": ["Ga 26 (4 O) 2.00 24.6 -19.4 -19.4 -20.4 0.88", "In 16 (4 O, was 5 O) 2.37 338 296 293 308 0.11", "O 129 (Ga2Zn) 2.65 4.57 4.91 4.70 5.03 0.42", "O 126 (Ga2Zn) 2.69 -4.80 -5.00 -4.84 -5.15 0.69", "O 137 (InGa2) 2.71 4.17 5.10 4.75 5.31 0.58", "O 151 (InGaZn) 3.05 5.32 5.36 4.95 5.57 0.21", "Ga 29 (4 O) 3.05 18.3 20.6 20.6 21.2 0.67", "O 136 (GaZn2) 3.16 4.83 3.99 3.87 4.06 0.82", "O 93 (InGa2Zn) 3.18 2.50 2.36 2.11 2.56 0.72", "O 157 (InGa2) 3.23 5.85 4.16 3.79 4.41 0.59", "Ga 30 (4 O) 3.23 14.5 13.2 13.2 13.7 0.81", "Zn 56 (4 O) 3.25 -32.8 -34.8 -35.0 -36.5 0.50", "O 113 (Ga2Zn) 3.26 -4.62 -4.74 -4.53 -4.89 0.79", "O 163 (GaZn2) 3.39 5.80 4.92 -4.61 5.10 0.97", "Zn 58 (5 O) 3.45 -14.2 13.9 14.3 14.5 0.32", "O 111 (InGa2) 3.77 5.59 4.27 3.98 4.44 0.48", "O 100 (InGaZn) 3.80 -4.47 -4.66 -4.32 -4.96 0.77"]}, "run_times": ["r²SCAN ground state, with core levels and field gradients, in VASP, 2 runs (170 to 171 atoms): 855 to 1,251 s each on 16 vCPUs (AMD EPYC).", "LAK ground state, with core levels and field gradients, in VASP (170 atoms): 966 s on 16 vCPUs (AMD EPYC).", "HSE06 ground state, with core levels and field gradients, in VASP (170 atoms): 3,771 s on 16 vCPUs (AMD EPYC)."]}